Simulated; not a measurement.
{"formula": "NaYbIrH6", "space_group": "F-43m", "property": "electric field gradients and quadrupole couplings", "method": {"name": "r²SCAN", "program": "dft", "known_error": "In our tests on 74 crystals, 83 quadrupole couplings of various elements lay typically 10% from the measured ones, and within 25% four times in five, though small ones can be far off."}, "notes": ["The gradients are for atoms at rest. Vzz is the tensor's principal value of largest size. A coupling is the size of eQVzz/h, for the isotope's tabulated quadrupole moment Q (Stone, IAEA, INDC(NDS)-0833, 2021).", "Spin–orbit coupling is left out, which can move the gradients at and beside Yb and Ir. In our tests it moved some heavy elements' by next to nothing, and Bi's in Bi₂Se₃ by over half.", "Our tests had no ²H.", "The remaining notes are on the crystal's structure and ground state.", "r²SCAN binds trivalent Yb too weakly, by about 0.6 eV for each Yb atom beyond its usual error, and divalent YbCl₂ by 0.4, in our tests against measurement.", "r²SCAN puts ytterbium's filled 4f states too high, so the real gap may be much wider than r²SCAN's."], "structure": {"cell": {"a": 7.128}, "sites": [["Na", "4a", 0, 0, 0], ["Yb", "4b", 0.5, 0.5, 0.5], ["Ir", "4c", 0.25, 0.25, 0.25], ["H", "24g", 0.0152, 0.25, 0.25]], "relaxed_in": "r²SCAN", "starting_structure": "a guess, made by putting other elements into another crystal's structure, and relaxing or resizing it with learned potentials"}, "values": {"sites": {"Na": {"Vzz_1e21_V_per_m2": 0.0}, "Yb": {"Vzz_1e21_V_per_m2": 0.0}, "Ir": {"Vzz_1e21_V_per_m2": 0.0}, "H": {"Vzz_1e21_V_per_m2": 1.09, "asymmetry": 0.15, "Vzz_axis": "along ⟨100⟩ (towards a neighbouring Ir)", "isotope": "2H", "quadrupole_coupling_size_MHz": 0.076, "highest_NQR_line_MHz": 0.06}}}, "ground_state": {"method": "r²SCAN", "program": "dft", "energy_above_hull_meV_per_atom": 0, "magnetic_order": "none"}, "notes_on_the_results": {"notes": ["The remaining notes are on the crystal's structure and ground state.", "Spin–orbit coupling takes the ground state's density of states at the Fermi level from 0.00 to 1.96 per eV per atom."]}, "run_times": {"this_property": ["r²SCAN single point with electric field gradients, 2 runs (9 atoms): 25 s (13×13×13 k-mesh) and 35 s (16×16×16 k-mesh) on 4 vCPUs (Intel Xeon)."]}}